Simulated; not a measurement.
{"formula": "ScPd2Si", "space_group": "Pnma", "property": "optical response and colour of a metal", "method": {"name": "r²SCAN", "program": "dft", "known_error": "In our tests on 21 metals, its reflectance near 633 nm missed the measured one by 4 percentage points in the median, but by 19 to 28 in copper, TiN and AuAl₂, and in an earlier test by 38 in VN."}, "notes": ["The spectrum is that of independent particles, without local fields or spin–orbit coupling. The free electrons' damping isn't calculated, but taken as 0.1 eV. The transitions between bands are smeared by 0.1 eV, and their lifetimes, which would smooth peaks and dips, are left out.", "A reflectance is a flat surface's at normal incidence, and the colour is that of its mirror reflection in daylight. They and ε are means over polarisations. The film is free-standing and has that mean ε, and the sunlight is AM1.5G. The sphere is far smaller than the wavelength, and a value for a range is a mean over photon energy.", "The lowest plasmon is taken as the first energy at which ε₁ rises through zero with an ε₂ under 2, or under 5 if that zero is sharp. The strongest peak of energy loss can lie far higher. Over 8 eV ε₁ often grazes zero, so the plasmon can be many eV wide, and another zero could have counted. Its energy hasn't been tested against measurement."], "caution": "The crystal's structure or ground state is in some doubt; see the notes after the results.", "structure": {"cell": {"a": 7.022, "b": 6.937, "c": 5.265}, "sites": [["Sc", "4c", 0.0272, 0.25, 0.1356], ["Pd", "8d", 0.1806, 0.0518, 0.5972], ["Si", "4c", 0.3808, 0.25, 0.8684]], "relaxed_in": "r²SCAN", "starting_structure": "a calculated one from the Open Quantum Materials Database"}, "values": {"unscreened_plasma_energy_of_free_electrons_eV": 2.62, "least_unscreened_plasma_energy_over_polarisations_eV": 2.19, "polarisation_of_plasmon_and_onset": "along b", "lowest_plasmon_eV": 16.48, "interband_onset_eV": null, "reflectance_percent": {"450 nm": 45, "550 nm": 50, "633 nm": 54, "650 nm": 54}, "permittivity_at_633_nm": {"ε1": 0.35, "ε2": 21}, "interband_ε2": {"0.5 eV": 41, "0.75 eV": 33, "1 eV": 31, "1.25 eV": 33, "1.5 eV": 23, "2 eV": 20, "3 eV": 14, "5 eV": 6.9}, "colour_CIELAB": {"L*": 76, "a*": 2, "b*": 5, "C*": 5}, "sunlight_absorbed_by_an_opaque_piece_percent": 46, "daylight_through_a_10_nm_film_percent": 27, "width_of_hyperbolic_range_eV": 0.0, "absorption_of_a_small_sphere_in_water_um2_per_um3": {"400 to 700 nm": 15, "700 to 1350 nm": 5.1}, "mean_interband_ε2_from_800_to_2500_nm": 32}, "ground_state": {"method": "r²SCAN", "program": "dft", "energy_above_hull_meV_per_atom": 0, "magnetic_order": "none"}, "notes_on_the_results": {"notes": ["The free electrons' plasma energy is 2.62 eV (2.2 along a, 3.2 along b and 2.4 along c). The plasmon is given for light polarised along b, where the crystal conducts best. That polarisation's ε₁ first rises through zero at 0.68 eV, but with an ε₂ of 35 that is too damped to count as a plasmon. The lowest zero that is sharp, or has little loss, is the plasmon at 16.48 eV.", "For light polarised along b, the ε₂ of the transitions between bands is already over 1 at 0.3 eV, the lowest energy that is looked at, so no onset is given. A clear window, in which it stays under 1 just above the plasmon, is looked for only where the plasmon lies under 5 eV.", "At 633 nm, by axis, ε is −5.9 + 22i along a, 1.7 + 17i along b and 5.3 + 23i along c. Depending on the polarisation, it reflects 61% along a, 49% along b and 53% along c, a contrast of 12 points.", "The absorption of a small sphere of it in water has no strong, clear peak between 0.5 and 5 eV, but rises to 64 μm² per μm³ by 5 eV. The sphere's plasmon needs ε₁ near −3.5 and a small ε₂.", "From 4.88 eV to 6.60 eV, ε₁ is negative for one polarisation and positive for another, and that is the widest of several such stretches. But to count as hyperbolic it has to be larger in size than ε₂ in both, and no such range is 0.05 eV wide. Within that stretch it comes nearest at 6.19 eV, where ε is −0.82 + 6.6i along a, 0.92 + 6.9i along b and −0.81 + 6.0i along c.", "The remaining notes are on the crystal's structure and ground state.", "Learned potentials relaxed some other structures of this formula and put them higher, and DFT didn't calculate them, so one may still be lower."]}, "run_times": {"this_property": ["r²SCAN single point with independent-particle optics (16 atoms, 240 k-points, 120-point k-mesh for the optics, 241 bands, k·p interpolation between the k-points): 2.8 min on 4 vCPUs (AMD EPYC)."]}}